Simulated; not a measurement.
{"formula": "RhSb", "space_group": "Pnma", "property": "Raman spectrum", "method": {"name": "harmonic modes at Γ, from force constants by perturbation theory in r²SCAN", "program": "The DFT code, with our own scripts for the modes and their symmetries", "known_error": "In our tests on 8 metals, half of 23 measured Raman lines were met within 2.1%, but three were 13 to 15% off."}, "notes": ["Only a few kinds of bond are examined in naming a mode's motion, so it may also stretch others.", "The lines' areas aren't calculated.", "The k-points can move a metal's low modes far: in our tests a denser mesh raised one by half in one metal, and made a large imaginary one real in another.", "The values leave out spin–orbit coupling."], "caution": "Some of these results are doubtful; see the notes after them.", "structure": {"cell": {"a": 5.994, "b": 3.884, "c": 6.4}, "sites": [["Rh", "4c", 0.0051, 0.25, 0.1961], ["Sb", "4c", 0.1978, 0.25, 0.5905]], "relaxed_in": "r²SCAN", "starting_structure": "a measured one from the Crystallography Open Database"}, "values": {"lines_allowed_by_symmetry": 12, "strongest_line_cm-1": null, "strongest_line_percent_of_area": null, "strongest_line_efficiency_1e-9_per_cm_per_sr": null, "total_efficiency_1e-9_per_cm_per_sr": null, "lines": [{"frequency_cm-1": 79, "symmetry": "B1g", "kinetic_energy_and_motion": "Rh 52%, Sb 48%"}, {"frequency_cm-1": 113, "symmetry": "B3g", "kinetic_energy_and_motion": "Rh 79%, Sb 21%"}, {"frequency_cm-1": 116, "symmetry": "Ag", "kinetic_energy_and_motion": "Rh 67%, Sb 33%"}, {"frequency_cm-1": 119, "symmetry": "Ag", "kinetic_energy_and_motion": "Sb 55%, Rh 45%"}, {"frequency_cm-1": 139, "symmetry": "B2g", "kinetic_energy_and_motion": "Sb 72%, Rh 28%"}, {"frequency_cm-1": 146, "symmetry": "Ag", "kinetic_energy_and_motion": "Sb 64%, Rh 36%"}, {"frequency_cm-1": 159, "symmetry": "B3g", "kinetic_energy_and_motion": "Sb 79%, Rh 21%"}, {"frequency_cm-1": 162, "symmetry": "B2g", "kinetic_energy_and_motion": "Rh 100%"}, {"frequency_cm-1": 180, "symmetry": "B1g", "kinetic_energy_and_motion": "Sb 52%, Rh 48%; stretches Rh–Sb"}, {"frequency_cm-1": 182, "symmetry": "B2g", "kinetic_energy_and_motion": "Sb 68%, Rh 32%"}, {"frequency_cm-1": 194, "symmetry": "Ag", "kinetic_energy_and_motion": "Rh 52%, Sb 48%; stretches Rh–Sb"}, {"frequency_cm-1": 216, "symmetry": "B2g", "kinetic_energy_and_motion": "Sb 59%, Rh 41%; stretches Rh–Sb"}], "optical_modes_by_where_symmetry_allows_them": {"Raman": "4Ag + 2B1g + 4B2g + 2B3g", "infrared": "3B1u + B2u + 3B3u", "neither Raman nor infrared": "2Au"}}, "ground_state": {"method": "r²SCAN", "program": "dft", "energy_above_hull_meV_per_atom": 0, "magnetic_order": "none"}, "notes_on_the_results": {"notes": ["In r²SCAN the crystal has no gap, so any laser would be in resonance.", "A separate calculation of its harmonic spectrum, by frozen waves, found no imaginary mode at its own wavevectors."]}, "run_times": {"this_property": ["r²SCAN DFPT Γ-point phonons with their ground state (8 atoms, 600 k-points): 9.6 min on 16 vCPUs (AMD EPYC)."]}}